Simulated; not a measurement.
{"formula": "Y2FeNiAl4", "space_group": "Amm2", "property": "relaxed structure and formation energy", "method": {"name": "r²SCAN", "program": "dft", "known_error": "On magnetic metals in our tests, it missed measured formation enthalpies by 0.08 eV per atom and volumes by 2% on average. Its competing phases and elements may have used any of our builds. Put on one zero, their energies agreed within 0.13 meV per atom in nine of ten, but about one magnetic run in fifty ended in another state."}, "notes": ["A learned potential took the relaxation's first steps, and DFT finished it. No distortion of lower symmetry was looked for, except any that an order of spins or orbitals brings, so the crystal may be unstable against one.", "The hull is built from a list of measured and predicted phases of these elements, in the same method. Most of those were relaxed by a learned potential and then loosely by DFT, which in a few left the potential's cell as it was.", "In our tests the cohesive energies of 22 transition metals missed by 0.4 eV per atom on average, and a compound carries its elements' errors in proportion.", "The states at the Fermi level are averaged over about 0.1 eV.", "A label such as Y1 counts that element's sites, in the structure's order.", "Our list of phases has no other structure of this formula, so none was compared.", "r²SCAN puts the magnetic metals Cr, Fe and Co too low in energy beside many of their compounds, so one that has been made can seem unstable, most of all where that element is among its competing phases. In our tests, the formation energies of CoSb, Co₂P, Zr₂Co, HfCo₂, FeGe, FeSi and Cr₃Si lay about 0.1 to 0.2 eV per atom above measured ones, but those of Pt's alloys with Cr or Fe (CrPt₃, FePt, FePt₃ and Fe₃Pt) lay about as far below.", "r²SCAN can give a metal moments that are too large, or that the real one lacks, and can choose the wrong order."], "values": {"formation_energy_eV_per_atom": -0.498, "energy_above_hull_meV_per_atom": 62, "cohesive_energy_eV_per_atom": 4.49, "band_gap_eV": 0.0, "states_at_fermi_level_per_eV_per_atom": 0.57, "unenhanced_sommerfeld_coefficient_mJ_per_K2_per_mol_of_atoms": 1.33, "density_g_per_cm3": 4.59, "volume_Å3_per_atom": 18.08, "magnetic_order": "antiferromagnetic", "kind_of_order_is_decided_in_this_method": true, "net_moment_μB_per_formula_unit": 0.0, "dimensions_of_bonding": 3, "is_polar": true, "nearest_neighbours_Å": {"Ni–Al": 2.46, "Fe–Al": 2.51, "Y–Fe": 2.86, "Y–Ni": 2.86}, "neighbours": {"Y1": "3 Fe (1 at 2.86 and 2 at 3.06 Å), 10 Al (4 at 3.11, 2 at 3.19 and 4 at 3.35 Å) and 2 Y at 3.71 Å", "Y2": "3 Ni (1 at 2.86 and 2 at 3.05 Å), 10 Al (4 at 3.07, 2 at 3.19 and 4 at 3.30 Å) and 2 Y at 3.71 Å", "Fe": "6 Al (4 at 2.51 and 2 at 2.53 Å) and 3 Y (1 at 2.86 and 2 at 3.06 Å)", "Ni": "6 Al (2 at 2.46 and 4 at 2.48 Å) and 3 Y (1 at 2.86 and 2 at 3.05 Å)", "Al1": "1 Ni at 2.46 Å, 2 Fe at 2.51 Å, 3 Al (1 at 2.79 and 2 at 2.87 Å) and 5 Y (2 at 3.07, 1 at 3.19 and 2 at 3.35 Å)", "Al2": "2 Ni at 2.48 Å, 1 Fe at 2.53 Å, 3 Al (1 at 2.65 and 2 at 2.87 Å) and 5 Y (2 at 3.11, 1 at 3.19 and 2 at 3.30 Å)"}, "lowest_mixture_of_other_formulas": [{"formula": "YNiAl2", "space_group": "Cmcm", "share_of_atoms": 0.5, "formation_energy_eV_per_atom": -0.681, "structure_is_from": "the Materials Project"}, {"formula": "YAl2", "space_group": "Fd-3m", "share_of_atoms": 0.3, "formation_energy_eV_per_atom": -0.581, "structure_is_from": "the Materials Project"}, {"formula": "Fe5Al", "space_group": "C2/m", "share_of_atoms": 0.15, "formation_energy_eV_per_atom": -0.138, "structure_is_by_analogy": true}, {"formula": "YAl", "space_group": "Pbcm", "share_of_atoms": 0.05, "formation_energy_eV_per_atom": -0.479, "structure_is_by_analogy": true}], "energy_above_that_mixture_meV_per_atom": 62}, "structure": {"cell": {"a": 6.969, "b": 4.021, "c": 10.325}, "sites": [["Y", "2a", 0, 0, 0], ["Y", "2b", 0.5, 0, 0.1243], ["Fe", "2a", 0, 0, 0.277], ["Ni", "2b", 0.5, 0, 0.847], ["Al", "4c", 0.2001, 0, 0.7219], ["Al", "4c", 0.3098, 0, 0.4056]], "relaxed_in": "r²SCAN", "before_relaxation": {"source": "a calculated one from the Open Quantum Materials Database", "space_group": "Amm2", "cell": {"a": 6.967, "b": 4.029, "c": 10.172}, "sites": [["Y", "2a", 0, 0, 0], ["Y", "2b", 0.5, 0, 0.1186], ["Fe", "2a", 0, 0, 0.2757], ["Ni", "2b", 0.5, 0, 0.8417], ["Al", "4c", 0.1935, 0, 0.7197], ["Al", "4c", 0.305, 0, 0.3989]]}}, "notes_on_the_results": {"notes": ["The formation energy is relative to hcp Y (ferromagnetic in r²SCAN, unlike the real metal; the moments lower that metal by about 40 meV per Y atom), ferromagnetic bcc Fe, ferromagnetic fcc Ni and fcc Al."]}, "run_times": {"relaxation_and_ground_state": ["The learned potential PET-OMat, first guess at the structure, which DFT may not use (8 atoms): 9 s on 4 vCPUs (AMD EPYC).", "r²SCAN single point, 8 runs (8 atoms): from 13 s (240 k-points, light settings) to 34 s (240 k-points, spin-polarised, light settings) on 4 vCPUs (AMD EPYC), summing to 3.1 min.", "r²SCAN single point, 10 runs (spin-polarised): from 12 s (16 atoms, 120 k-points, light settings) to 35 s (16 atoms, 300 k-points) on 16 vCPUs, summing to 3.5 min.", "r²SCAN relaxation, 2 runs (spin-polarised, 6 steps): 18 s (8 atoms, 300 k-points) and 50 s (16 atoms, 180 k-points) on 16 vCPUs (AMD EPYC).", "r²SCAN single point with band energies (16 atoms, 300 k-points, bands at 169 k-points, spin-polarised): 75 s on 16 vCPUs (AMD EPYC).", "Together these used 1.8 vCPU-hours."]}}